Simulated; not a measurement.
{"formula": "LaZnSbO", "space_group": "P4/nmm", "property": "point defect", "of": {"defect": "Mg on La's site"}, "method": {"name": "r²SCAN supercell at one k-point, searched from several starting structures in PBEsol, corrected for its size, and set against HSE06's band edges", "program": "VASP 6.6.1, with our DFT code for the band edges and the permittivity, and pydefect 0.10.1 for the correction", "known_error": "Twenty-four acceptors' levels were 0.26 eV from measured ones on average, and mostly too deep; formation energies were 0.5 eV off for Schottky and Frenkel pairs, nearly all in halides, and a like calculation of neutral oxygen vacancies was 0.8 eV off."}, "notes": ["O₂ is taken as no richer than at 1000 K and 1 bar, and all else is at 0 K.", "Only the nearest neighbours are listed, so longer bonds may be left out.", "The remaining notes are on the crystal's structure and ground state.", "With spin–orbit coupling a gap in r²SCAN is usually too narrow, so it needn't be nearer the real one than the gap without."], "caution": "Some of these results are doubtful; see the notes after them.", "structure": {"origin_choice": 2, "cell": {"a": 4.228, "c": 9.602}, "sites": [["La", "2c", 0.25, 0.25, 0.3796], ["Zn", "2a", 0.75, 0.25, 0], ["Sb", "2c", 0.25, 0.25, 0.8226], ["O", "2b", 0.75, 0.25, 0.5]], "relaxed_in": "r²SCAN", "starting_structure": "a calculated one from the Materials Project"}, "values": {"host_band_gap_eV": 0.58, "stable_charges": [0, -1], "transition_levels": [{"charges": "0/-1", "above_valence_band_eV": 0.01, "below_conduction_band_eV": 0.57, "kind": "shallow acceptor"}], "formation_energy_with_fermi_level_at_valence_band_top_eV": {"0": 1.49, "-1": 1.5}, "formation_energy_with_fermi_level_in_mid_gap_eV": 1.21, "growth_for_these_energies": {"favours_the_defect": "most", "chemical_potentials_from_elements_at_0_K_eV": {"Mg": -1.79, "La": -3.48}, "in_equilibrium_with": ["elemental Zn", "solid ZnSb₂ (structure by analogy)", "solid MgO from the Materials Project"]}}, "ground_state": {"method": "r²SCAN", "program": "our DFT code", "energy_above_hull_meV_per_atom": 0, "magnetic_order": "none"}, "notes_on_the_results": {"notes": ["Charges from +1 to −1 were calculated, in a supercell of 48 atoms whose images lie 9.5 Å apart. There, at one mean-value k-point, away from Γ, VASP relaxed seven defect structures with PBEsol, and then, with r²SCAN, the best at each charge that the defect held. A relaxation stops, often at its first step in the second functional, once it is predicted to gain under 4 meV more in the first or 8 meV in the second, and that gain is counted. One that runs out of steps may have up to 50 meV left. The size correction (after Kumagai and Oba) uses a static permittivity of 24 to 26 by axis, from our DFT code's perturbation theory with r²SCAN. That functional gives this crystal a direct gap of only 0.20 eV, so the permittivity is a rough one, from a coarse k-mesh that avoids the points of high symmetry.", "Aligned by the mean electrostatic potential, HSE06's valence-band top lies 0.17 eV below r²SCAN's, and its conduction-band bottom 0.23 eV above r²SCAN's, whose gap is 0.19 eV with the supercell's settings. Spin–orbit coupling is left out, and may narrow that gap by up to a few tenths of an eV. Unless it is said below, a deep level stays put while those edges move, so its depth changes by that edge's shift.", "The level (0/−1) is shallow: no deeper state of its hole was found by a search that began in PBEsol, and a hydrogen-like model with a calculated band mass of 0.55 free-electron masses binds it by roughly 0.012 eV.", "At a charge of −1, it has 4 O at 2.10 Å, where La had 4 O at 2.41 Å, and lies 0.8 Å off the site.", "The remaining notes are on the crystal's structure and ground state.", "In r²SCAN, a gap as narrow as this crystal's is often half the real one, or less."]}, "run_times": {"this_property": ["Our DFT code, r²SCAN single point (8 atoms, 64 k-points): 8 s on 4 vCPUs (Intel Xeon).", "Our DFT code, HSE06 single point (8 atoms, 147 k-points): 2.0 min on 16 vCPUs (Intel Xeon).", "Our DFT code, HSE06 single point with band energies, 5 runs (8 atoms, 147 k-points): from 2.5 min (bands at 5 k-points) to 4.9 min (bands at 9 k-points) on 16 vCPUs (Intel Xeon), summing to 19 min.", "Our DFT code, r²SCAN single point with band energies (8 atoms, 147 k-points, bands at 4 k-points): 11 s on 4 vCPUs (Intel Xeon).", "Our DFT code, r²SCAN DFPT permittivity and Born charges with their ground state (8 atoms, 75 k-points): 5.6 min on 4 vCPUs (Intel Xeon).", "Our DFT code, r²SCAN DFPT Γ-point phonons with their ground state (8 atoms, 75 k-points): 6.2 min on 16 vCPUs (Intel Xeon).", "pydefect, finite-size charge corrections, 6 runs: 2 to 3 s each on 4 vCPUs (AMD EPYC), summing to 14 s.", "Its runs, timed or not, include those on the perfect crystal, and any on an element, but not those behind its hull of competing phases."]}}